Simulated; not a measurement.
{"formula": "Au2Se", "space_group": "P4/nmm", "property": "lattice thermal conductivity", "of": {"temperature_K": 300}, "method": {"name": "the phonons' Boltzmann equation with three-phonon, four-phonon and isotope scattering but none by electrons, and wave-like tunnelling between branches, on forces from r²SCAN+rVV10", "program": "The DFT code, phono3py 4.13 and FourPhonon 1.3, with our own scripts for the force constants", "known_error": "In our test of r²SCAN+rVV10 near 300 K on 14 crystals of layers or chains, and none of molecules, it was typically a factor of 1.4 from the measured value, and mostly too high. None of those was a metal or a magnet, or held hydrogen."}, "notes": ["The conductivity is a mean over directions, for the perfect lattice as it is at 0 K, whether or not that survives to this temperature.", "The force constants were fitted to the forces in 108 randomly displaced supercells, without the long-range forces of Born charges, which need a gap.", "Across weak bonds the value is the least sure: in three layered crystals, other random supercells moved it by 11 to 24%, and the ratio of the best direction to the worst by up to 37%.", "The strongest bonds set the cubic forces' share, which says little of a loosely held atom.", "The carriers' medians are weighted by the heat that each mode carries, and that of the free path needn't be the product of the other two. These medians follow whichever modes still carry the heat, so more scattering can raise them.", "The carriers' speed along a direction is only its part that way, and the figures that name no direction are of the mean.", "Branches are counted from the lowest at each wavevector.", "The phonons' mesh has 1,815 wavevectors, and a listed mode's share of the heat is that of all its equivalent wavevectors together. The modes nearest Γ also stand for the longer waves that the mesh misses, so their shares, and those of the lowest frequencies, depend on the mesh. The four-phonon rates are sampled at random, so the lifetime and share of a mode that is scattered mostly that way can be far off.", "Tunnelling between branches is in the conductivity, and is left out of the shares of the heat and of the medians.", "The heat capacity and the diffusivity too are the vibrations' alone.", "The supercells' electrons are smeared by 0.2 eV, which weakens any anomaly that comes from the Fermi surface.", "Wavevectors q are in the reciprocal axes of the conventional cell.", "The values leave out spin–orbit coupling."], "caution": "Some of these results are doubtful; see the notes after them.", "structure": {"origin_choice": 2, "cell": {"a": 5.706, "c": 4.421}, "sites": [["Au", "4d", 0, 0, 0], ["Se", "2c", 0.25, 0.25, 0.343]], "relaxed_in": "r²SCAN+rVV10", "starting_structure": "a calculated one from the Open Quantum Materials Database"}, "values": {"conductivity_W_per_m_K": 1.4, "conductivity_by_axis_W_per_m_K": {"a": 1.9, "b": 1.9, "c": 0.6}, "isotopically_pure_conductivity_W_per_m_K": 1.5, "conductivity_in_100_nm_grains_W_per_m_K": 1.2, "conductivity_by_axis_within_one_100_nm_grain_W_per_m_K": {"a": 1.6, "b": 1.6, "c": 0.41}, "frequency_below_which_heat_is_carried_in_100_nm_grains_cm-1": {"50%": 33, "90%": 96}, "percent_of_heat_by_the_lowest_three_branches_in_100_nm_grains": 52, "lattice_thermal_diffusivity_mm2_per_s": 0.86, "isochoric_heat_capacity_MJ_per_m3_K": 1.68, "heat_carriers": {"median_free_path_nm": 8.3, "median_speed_km_per_s": 1.2, "median_lifetime_ps": 7.2, "percent_of_heat_capacity_that_carries_half_the_heat": 4.3}, "heat_carriers_along_the_best_direction": {"median_speed_km_per_s": 1.0, "median_lifetime_ps": 6.2, "percent_of_heat_capacity_that_carries_half_the_heat": 2.8}, "heat_carriers_along_the_worst_direction": {"median_speed_km_per_s": 0.92, "median_lifetime_ps": 27, "percent_of_heat_capacity_that_carries_half_the_heat": 0.23}, "frequency_below_which_heat_is_carried_cm-1": {"50%": 29, "90%": 88}, "percent_of_heat_by_frequency_cm-1": {"0 to 20": 32, "20 to 40": 33, "40 to 60": 17, "60 to 80": 5, "80 to 100": 6, "100 to 120": 1, "120 to 140": 0, "140 to 160": 0, "160 to 180": 3, "over 180": 3}, "percent_of_heat_by_branch": {"1": 25, "2": 21, "3": 13, "4": 8, "5": 6, "6": 6, "7 to 18": 21}, "modes_that_carry_the_most_heat": [{"branch": 2, "at": "q = (1/11, 0, 1/15)", "equivalent_wavevectors": 8, "frequency_cm-1": 9, "speed_km_per_s": 1.5, "lifetime_ps": 100, "percent_of_heat": 3.5}, {"branch": 2, "at": "q = (1/11, 0, 0)", "equivalent_wavevectors": 4, "frequency_cm-1": 9, "speed_km_per_s": 1.6, "lifetime_ps": 110, "percent_of_heat": 2.6}, {"branch": 3, "at": "q = (0, 0, 1/15)", "equivalent_wavevectors": 2, "frequency_cm-1": 9, "speed_km_per_s": 1.7, "lifetime_ps": 180, "percent_of_heat": 2.2}, {"branch": 1, "at": "q = (1/11, 0, 2/15)", "equivalent_wavevectors": 8, "frequency_cm-1": 11, "speed_km_per_s": 1.3, "lifetime_ps": 73, "percent_of_heat": 1.5}, {"branch": 1, "at": "q = (1/11, 0, 0)", "equivalent_wavevectors": 4, "frequency_cm-1": 4, "speed_km_per_s": 0.72, "lifetime_ps": 260, "percent_of_heat": 1.2}, {"branch": 1, "at": "q = (1/11, 0, 1/15)", "equivalent_wavevectors": 8, "frequency_cm-1": 8, "speed_km_per_s": 1.2, "lifetime_ps": 48, "percent_of_heat": 1.1}, {"branch": 1, "at": "q = (1/11, 1/11, 1/15)", "equivalent_wavevectors": 8, "frequency_cm-1": 9, "speed_km_per_s": 1.2, "lifetime_ps": 54, "percent_of_heat": 1.1}, {"branch": 3, "at": "q = (1/11, 1/11, 1/15)", "equivalent_wavevectors": 8, "frequency_cm-1": 22, "speed_km_per_s": 2.7, "lifetime_ps": 11, "percent_of_heat": 1.0}], "heat_capacity_weighted_anharmonic_linewidth_percent_of_frequency": 5.6, "cubic_forces_at_classical_thermal_displacements_percent_of_harmonic": 25, "four_phonon_percent_of_heat_carrying_phonons_scattering": 19, "tunnelling_percent_of_conductivity": 6}, "ground_state": {"method": "r²SCAN+rVV10", "program": "dft", "energy_above_hull_meV_per_atom": 106, "magnetic_order": "none"}, "notes_on_the_results": {"notes": ["In r²SCAN+rVV10 the crystal has no gap, or one of under 0.1 eV. Heat that electrons carry, which is most of a good metal's, is left out, and so is their scattering of phonons. In our test, InAs, InSb and black phosphorus, whose calculated gaps are under 0.1 eV, came within 13% of their measured conductivities. Cu, TiC and θ-TaN came within 15% of the lattice's part in published calculations that have that scattering, but W was 4 times as high. Al was about 2 to 3.5 times as high as published even without it. TiN, HfN, TaC and NbC, which were checked for their high values, were 4 to 9 times as high as published lattice parts.", "The conductivity would be 25% higher without four-phonon scattering, and 3% lower in the relaxation-time approximation.", "Our own correction for the longest sound waves, which phono3py's mesh samples poorly, gives 6% of the conductivity.", "The grains' walls are taken to scatter every phonon. The conductivity in grains includes 0.09 W/(m K) of tunnelling, which was calculated again with the walls' scattering added to the modes' widths. The values by axis within one grain include tunnelling.", "Tunnelling isn't calculated again for the mean values without four-phonon scattering and with one isotope of each element, but is held at 0.09 W/(m K).", "By the fitted force constants, the lowest optical mode at Γ is 21 cm⁻¹, moving the atoms mostly perpendicular to c, with 100% of its kinetic energy on Au; and the lowest mode of the waves that double the cell, at Z, is 13 cm⁻¹, moving the atoms mostly perpendicular to c, with 82% of its kinetic energy on Au and 18% on Se. Under 40 cm⁻¹ the fit can be off by tens of cm⁻¹, and can hide a weak instability. A mode can be low because its atoms are heavy, so these shares needn't show which atom is held most loosely.", "At 300 K its phonons are strongly damped. Heat then also shifts their frequencies, which is left out, and can change the value by a third or more.", "A separate calculation of its harmonic spectrum, by frozen waves, found no imaginary mode at its own wavevectors.", "The remaining notes are on the crystal's structure and ground state.", "The crystal's relaxation began in space group P2_1/m with 6 atoms in the primitive cell, and ended within 0.03 Å of the higher symmetry of space group P4/nmm.", "The ground state's bands, in r²SCAN+rVV10, touch or overlap only slightly, and that functional can close a real gap."]}, "run_times": {"this_property": ["Drawing of randomly displaced supercells: 1 s on 4 vCPUs (AMD EPYC).", "r²SCAN+rVV10 single point, 112 runs: from 9 s (24 atoms, 32 k-points) to 45 s (30 atoms, 30 k-points) on 16 vCPUs, summing to 40 min.", "phono3py and FourPhonon, phonon Boltzmann transport with three-phonon scattering and randomly sampled four-phonon processes, after a fit of force constants to given forces (6 atoms, 1,815 three-phonon q-points): 3.1 min on 16 vCPUs (Intel Xeon).", "Together these used 11 vCPU-hours."]}}